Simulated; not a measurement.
{"formula": "Li2O", "space_group": "Fm-3m", "property": "point defect", "of": {"defect": "V on Li's site"}, "method": {"name": "r²SCAN supercell at one k-point, searched from several starting structures in PBEsol, relaxed in VASP, given its energies by single points in our DFT code, corrected for its size, and set against HSE06's band edges", "program": "VASP 6.6.1 for the supercells' structures, with our DFT code for their energies, our DFT code for the band edges and the permittivity, and pydefect 0.10.1 for the correction", "known_error": "Twenty-nine levels of Ti to Cu, nearly all in tetrahedral semiconductors, were 0.2 eV from measured ones on average, but both in gaps of over 3.5 eV were 0.8 too high; formation energies were 0.5 eV off for Schottky and Frenkel pairs, nearly all in halides, and a like calculation of neutral oxygen vacancies was 0.8 eV off. All those tests but the oxygen vacancies' had VASP's energies for the supercells, and not our DFT code's. The cells weren't relaxed again in our DFT code, which would usually change the energies only slightly. A capture's relaxation and emission peak are more sensitive to that."}, "notes": ["The remaining notes are on the crystal's structure and ground state.", "The gap in r²SCAN is typically 20 to 30% too narrow, by our tests."], "caution": "Some of these results are doubtful; see the notes after them.", "structure": {"cell": {"a": 4.573}, "sites": [["Li", "8c", 0.25, 0.25, 0.25], ["O", "4a", 0, 0, 0]], "relaxed_in": "r²SCAN", "starting_structure": "a measured one from the Crystallography Open Database"}, "values": {"host_band_gap_eV": 6.66, "stable_charges": [4, 3, 2, 1, 0, -1], "transition_levels": [{"charges": "+4/+3", "above_valence_band_eV": 0.23, "below_conduction_band_eV": 6.43}, {"charges": "+3/+2", "above_valence_band_eV": 1.27, "below_conduction_band_eV": 5.39}, {"charges": "+2/+1", "above_valence_band_eV": 3.63, "below_conduction_band_eV": 3.03}, {"charges": "+1/0", "above_valence_band_eV": 4.74, "below_conduction_band_eV": 1.91}, {"charges": "0/-1", "above_valence_band_eV": 5.77, "below_conduction_band_eV": 0.88}], "formation_energy_with_fermi_level_at_valence_band_top_eV": {"+4": -5.96, "+3": -5.74, "+2": -4.47, "+1": -0.84, "0": 3.9, "-1": 9.68, "-2": 17.13}, "formation_energy_with_fermi_level_in_mid_gap_eV": 2.19, "growth_for_these_energies": {"favours_the_defect": "most", "chemical_potentials_from_elements_at_0_K_eV": {"V": -0.01, "Li": -0.57}, "in_equilibrium_with": ["solid V₈O from the Materials Project", "solid LiVO₂ from the Materials Project"]}, "unpaired_electrons": {"+4": 0, "+3": 1, "+2": 2, "+1": 3, "0": 4, "-1": 5}, "capture_of_a_carrier": {"charge_before": 1, "captures": "hole", "zero_phonon_line_eV": 3.63, "relaxation_energy_eV": null, "mean_phonon_energy_meV": null, "huang_rhys_factor": null, "classical_barrier_to_nonradiative_capture_eV": null, "emission_peak_if_radiative_eV": null, "emission_width_at_300_K_eV": null}}, "ground_state": {"method": "r²SCAN", "program": "our DFT code", "energy_above_hull_meV_per_atom": 0, "magnetic_order": "none"}, "notes_on_the_results": {"notes": ["Charges from +4 to −4 were calculated, in a supercell of 81 atoms whose images lie 9.7 Å apart. There, at one mean-value k-point, away from Γ, VASP relaxed 48 defect structures with PBEsol, and then, with r²SCAN, the best at each charge that the defect held. A relaxation stops, often at its first step in the second functional, once it is predicted to gain under 4 meV more in the first or 8 meV in the second, and that gain is counted. One that runs out of steps may have up to 50 meV left. The size correction (after Kumagai and Oba) uses a static permittivity of 7.0.", "Aligned by the mean electrostatic potential, HSE06's valence-band top lies 0.82 eV below r²SCAN's, and its conduction-band bottom 0.08 eV above r²SCAN's, whose gap is 5.76 eV with the supercell's settings. Unless it is said below, a deep level stays put while those edges move, so its depth changes by that edge's shift.", "The formation energies and levels are from single points in our DFT code with r²SCAN, at the same k-point, on the structures that VASP relaxed: the perfect cell's and the defect's at charges of +4, +3, +2, +1, 0, −1, −2, −3 and −4. The elements' energies are our DFT code's too, as the chemical potentials are. The structures, the spins, the orbitals that decide which states count and the relaxation that follows a capture are VASP's. So are r²SCAN's own gap and band edges above, and the energy by which the perfect crystal traps a carrier, which therefore compares only roughly with the energies here.", "At a charge of +4, it has 4 O at 1.73 Å, where Li had 4 O at 1.98 Å and 6 Li at 2.29 Å. At a charge of +3, with one unpaired electron and 94% of the atoms' spin on one V, it has 4 O at 1.81 Å, where Li had 4 O at 1.98 Å and 6 Li at 2.29 Å. At a charge of +2, with two unpaired electrons and 94% of the atoms' spin on one V, it has 4 O at 1.91 Å and 6 Li at 2.48 Å, where Li had 4 O at 1.98 Å and 6 Li at 2.29 Å. At a charge of +1, with three unpaired electrons and 92% of the atoms' spin on one V, it has 4 O at 2.00 to 2.11 Å and 3 Li at 2.39 Å, where Li had 4 O at 1.98 Å and 6 Li at 2.29 Å. At a charge of 0, with four unpaired electrons and 88% of the atoms' spin on one V, it has 4 O at 1.96 to 2.30 Å and 4 Li at 2.34 to 2.45 Å, where Li had 4 O at 1.98 Å and 6 Li at 2.29 Å, and lies 0.3 Å off the site.", "At a charge of +1 the defect can capture a hole from the valence-band top, which frees 3.63 eV. The energy that the atoms then give to phonons is too sensitive to the small forces that were left on the initial structure, so it isn't given, and nor is what follows from it. Any error in HSE06's gap passes into these energies. Transitions within V's own d or f shells weren't calculated. The hole is taken from its band's edge, though by this method it first traps itself in this crystal, by 0.48 eV, which would lower the zero-phonon line by as much.", "Where V has a partly filled d or f shell, its levels are less sure, since r²SCAN misplaces such a shell. That near the valence-band top, and at so high a charge, (+4/+3) may not lie in the gap at all, given the error of the correction for the cell's size.", "With the Fermi level at the valence-band top, the formation energy is 25.26 eV at a charge of −3 and 33.74 eV at −4. By these runs those charges are never stable, and in a larger cell the defect may not keep them.", "O₂ is taken as no richer than at 1000 K and 1 bar, and all else is at 0 K. With the Fermi level less than 2.23 eV above the valence-band top its energy is below zero, so it would form until it had pushed the Fermi level back.", "The size correction reaches 5.9 eV, so the energy at a charge of +4, +3 and +2 is less sure. The level (+4/+3) lies inside r²SCAN's own valence band, and would leave the gap if it moved with that edge to HSE06's. By this method, the last hole at a charge of +4 is bound hardly more deeply, if at all, than one that traps itself in the perfect crystal, which gains 0.48 eV with its self-interaction avoided. So it may belong or pass to the host, and that charge may not be stable. Its structure at a charge of −1 isn't described here, and may differ by bonds that are broken or made. Only the nearest neighbours are listed, so longer bonds may be left out. HSE06 often makes so wide a gap too narrow, by a few tenths of an eV or, in the widest, by over 2 eV, so levels may lie further from one edge or both than is given, and one just inside the true gap may be missed. The edges' error also passes into the formation energies of charged states, and of those with a shallow or localised carrier."]}, "run_times": {"this_property": ["Our DFT code, r²SCAN single point, 11 runs: from 1 s (3 atoms, 7×7×7 k-mesh) to 65 s (81 atoms, 1 k-point, spin-polarised, charged cell) on 4 vCPUs, summing to 8.7 min.", "Our DFT code, HSE06 single point with band energies (3 atoms, 6×6×6 k-mesh, bands at 1 k-point): 3 s on 16 vCPUs (Intel Xeon).", "Our DFT code, r²SCAN single point with band energies (3 atoms, 9×9×9 k-mesh, bands at 4 k-points): 1 s on 4 vCPUs (AMD EPYC).", "Our DFT code, r²SCAN DFPT Γ-point phonons, permittivity and Born charges with their ground state (3 atoms, 7×7×7 k-mesh): 3 s on 4 vCPUs (AMD EPYC).", "pydefect, finite-size charge corrections, 51 runs: 2 to 3 s each on 4 vCPUs, summing to 1.7 min.", "Its runs, timed or not, include those on the perfect crystal, and any on an element, but not those behind its hull of competing phases."]}}